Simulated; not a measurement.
{"formula": "ThV2O7·2H2O", "space_group": "P-1", "property": "infrared spectrum", "method": {"name": "r²SCAN, from the harmonic vibrations at Γ and the Born charges", "program": "dft", "known_error": "In our tests of r²SCAN on 200 measured infrared and Raman lines of 41 crystals, half of the frequencies were within 1.6% and nine in ten within 7%, soft ones worst, but no intensity was compared with a measurement."}, "notes": ["By symmetry, the optical modes are 48Ag, seen in Raman spectra alone; and 45Au, seen in infrared spectra alone.", "Only a few kinds of bond are examined in naming a mode's motion, so it may also stretch others.", "The lines are at their harmonic, transverse frequencies. Stability away from Γ wasn't calculated. Intensities are areas, averaged over directions and for a mole of the formula as it's written. A relative one has the largest as 100, and is null where symmetry forbids the line. Only the main shares of the kinetic energy are given.", "Harmonic stretches of bonds to H lie several per cent above the real ones.", "The values leave out spin–orbit coupling.", "The remaining notes are on the crystal's structure and ground state.", "In our tests on thirteen oxides of pentavalent V, the gap in r²SCAN was from 13% narrower than the measured one to 30% wider, and more often wider."], "caution": "Some of these results are doubtful; see the notes after them.", "values": {"infrared_active_lines": 45, "strongest_line_cm-1": 742, "its_intensity_km_per_mol": 2980, "total_intensity_km_per_mol": 20410, "highest_polar_longitudinal_frequency_cm-1": 3707, "lines": [{"frequency_cm-1": 64, "symmetry": "Ag", "relative_intensity": null, "raman_active": true, "kinetic_energy": "Th 46%, O 42%"}, {"frequency_cm-1": 72, "symmetry": "Ag", "relative_intensity": null, "raman_active": true, "kinetic_energy": "O 55%, Th 28%"}, {"frequency_cm-1": 76, "symmetry": "Au", "relative_intensity": 0, "raman_active": false, "kinetic_energy": "O 91%", "motion": "shifts H₂O groups"}, {"frequency_cm-1": 76, "symmetry": "Ag", "relative_intensity": null, "raman_active": true, "kinetic_energy": "Th 65%, O 25%"}, {"frequency_cm-1": 85, "symmetry": "Au", "relative_intensity": 0, "raman_active": false, "kinetic_energy": "O 85%", "motion": "shifts H₂O groups"}, {"frequency_cm-1": 88, "symmetry": "Ag", "relative_intensity": null, "raman_active": true, "kinetic_energy": "Th 49%, O 37%"}, {"frequency_cm-1": 100, "symmetry": "Ag", "relative_intensity": null, "raman_active": true, "kinetic_energy": "O 62%, V 35%"}, {"frequency_cm-1": 102, "symmetry": "Ag", "relative_intensity": null, "raman_active": true, "kinetic_energy": "O 62%, Th 23%"}, {"frequency_cm-1": 113, "symmetry": "Au", "relative_intensity": 0, "raman_active": false, "kinetic_energy": "O 72%, V 23%"}, {"frequency_cm-1": 121, "symmetry": "Au", "relative_intensity": 5, "raman_active": false, "kinetic_energy": "Th 40%, O 39%, V 18%"}, {"frequency_cm-1": 127, "symmetry": "Ag", "relative_intensity": null, "raman_active": true, "kinetic_energy": "O 90%"}, {"frequency_cm-1": 131, "symmetry": "Au", "relative_intensity": 6, "raman_active": false, "kinetic_energy": "O 51%, V 24%, Th 24%"}, {"frequency_cm-1": 133, "symmetry": "Ag", "relative_intensity": null, "raman_active": true, "kinetic_energy": "O 54%, Th 26%, V 19%"}, {"frequency_cm-1": 143, "symmetry": "Ag", "relative_intensity": null, "raman_active": true, "kinetic_energy": "O 56%, V 25%, Th 18%"}, {"frequency_cm-1": 145, "symmetry": "Au", "relative_intensity": 2, "raman_active": false, "kinetic_energy": "O 82%"}, {"frequency_cm-1": 151, "symmetry": "Au", "relative_intensity": 7, "raman_active": false, "kinetic_energy": "O 53%, Th 32%"}, {"frequency_cm-1": 153, "symmetry": "Ag", "relative_intensity": null, "raman_active": true, "kinetic_energy": "O 70%, V 17%"}, {"frequency_cm-1": 171, "symmetry": "Au", "relative_intensity": 3, "raman_active": false, "kinetic_energy": "O 72%, V 21%"}, {"frequency_cm-1": 173, "symmetry": "Ag", "relative_intensity": null, "raman_active": true, "kinetic_energy": "O 60%, V 36%"}, {"frequency_cm-1": 178, "symmetry": "Au", "relative_intensity": 3, "raman_active": false, "kinetic_energy": "O 72%, V 17%"}, {"frequency_cm-1": 178, "symmetry": "Ag", "relative_intensity": null, "raman_active": true, "kinetic_energy": "O 87%"}, {"frequency_cm-1": 187, "symmetry": "Au", "relative_intensity": 4, "raman_active": false, "kinetic_energy": "O 77%, V 16%"}, {"frequency_cm-1": 197, "symmetry": "Ag", "relative_intensity": null, "raman_active": true, "kinetic_energy": "O 78%, V 16%"}, {"frequency_cm-1": 207, "symmetry": "Au", "relative_intensity": 8, "raman_active": false, "kinetic_energy": "O 79%"}, {"frequency_cm-1": 210, "symmetry": "Ag", "relative_intensity": null, "raman_active": true, "kinetic_energy": "O 83%"}, {"frequency_cm-1": 236, "symmetry": "Au", "relative_intensity": 5, "raman_active": false, "kinetic_energy": "O 74%, V 20%"}, {"frequency_cm-1": 238, "symmetry": "Ag", "relative_intensity": null, "raman_active": true, "kinetic_energy": "O 77%"}, {"frequency_cm-1": 240, "symmetry": "Au", "relative_intensity": 2, "raman_active": false, "kinetic_energy": "O 85%"}, {"frequency_cm-1": 245, "symmetry": "Ag", "relative_intensity": null, "raman_active": true, "kinetic_energy": "O 83%"}, {"frequency_cm-1": 259, "symmetry": "Au", "relative_intensity": 0, "raman_active": false, "kinetic_energy": "O 89%"}, {"frequency_cm-1": 265, "symmetry": "Au", "relative_intensity": 0, "raman_active": false, "kinetic_energy": "O 89%"}, {"frequency_cm-1": 268, "symmetry": "Ag", "relative_intensity": null, "raman_active": true, "kinetic_energy": "O 87%"}, {"frequency_cm-1": 276, "symmetry": "Ag", "relative_intensity": null, "raman_active": true, "kinetic_energy": "O 79%"}, {"frequency_cm-1": 281, "symmetry": "Au", "relative_intensity": 0, "raman_active": false, "kinetic_energy": "O 85%"}, {"frequency_cm-1": 296, "symmetry": "Au", "relative_intensity": 6, "raman_active": false, "kinetic_energy": "O 83%", "motion": "shifts H₂O groups"}, {"frequency_cm-1": 304, "symmetry": "Ag", "relative_intensity": null, "raman_active": true, "kinetic_energy": "O 84%"}, {"frequency_cm-1": 312, "symmetry": "Ag", "relative_intensity": null, "raman_active": true, "kinetic_energy": "O 90%"}, {"frequency_cm-1": 315, "symmetry": "Au", "relative_intensity": 0, "raman_active": false, "kinetic_energy": "O 90%"}, {"frequency_cm-1": 322, "symmetry": "Ag", "relative_intensity": null, "raman_active": true, "kinetic_energy": "O 89%"}, {"frequency_cm-1": 331, "symmetry": "Au", "relative_intensity": 0, "raman_active": false, "kinetic_energy": "O 89%"}, {"frequency_cm-1": 334, "symmetry": "Ag", "relative_intensity": null, "raman_active": true, "kinetic_energy": "O 90%"}, {"frequency_cm-1": 340, "symmetry": "Ag", "relative_intensity": null, "raman_active": true, "kinetic_energy": "O 81%, V 18%"}, {"frequency_cm-1": 343, "symmetry": "Au", "relative_intensity": 6, "raman_active": false, "kinetic_energy": "O 76%, V 22%"}, {"frequency_cm-1": 353, "symmetry": "Ag", "relative_intensity": null, "raman_active": true, "kinetic_energy": "O 85%"}, {"frequency_cm-1": 359, "symmetry": "Au", "relative_intensity": 5, "raman_active": false, "kinetic_energy": "O 92%"}, {"frequency_cm-1": 363, "symmetry": "Au", "relative_intensity": 0, "raman_active": false, "kinetic_energy": "O 86%"}, {"frequency_cm-1": 370, "symmetry": "Ag", "relative_intensity": null, "raman_active": true, "kinetic_energy": "O 87%"}, {"frequency_cm-1": 374, "symmetry": "Ag", "relative_intensity": null, "raman_active": true, "kinetic_energy": "O 88%"}, {"frequency_cm-1": 379, "symmetry": "Au", "relative_intensity": 2, "raman_active": false, "kinetic_energy": "O 83%"}, {"frequency_cm-1": 403, "symmetry": "Ag", "relative_intensity": null, "raman_active": true, "kinetic_energy": "O 86%"}, {"frequency_cm-1": 411, "symmetry": "Au", "relative_intensity": 4, "raman_active": false, "kinetic_energy": "O 88%"}, {"frequency_cm-1": 423, "symmetry": "Au", "relative_intensity": 3, "raman_active": false, "kinetic_energy": "H 78%, O 18%", "motion": "turns H₂O groups"}, {"frequency_cm-1": 439, "symmetry": "Ag", "relative_intensity": null, "raman_active": true, "kinetic_energy": "O 84%"}, {"frequency_cm-1": 459, "symmetry": "Au", "relative_intensity": 8, "raman_active": false, "kinetic_energy": "O 77%, V 19%"}, {"frequency_cm-1": 483, "symmetry": "Ag", "relative_intensity": null, "raman_active": true, "kinetic_energy": "H 80%", "motion": "turns H₂O groups"}, {"frequency_cm-1": 544, "symmetry": "Au", "relative_intensity": 2, "raman_active": false, "kinetic_energy": "V 50%, O 47%"}, {"frequency_cm-1": 562, "symmetry": "Ag", "relative_intensity": null, "raman_active": true, "kinetic_energy": "O 43%, V 38%, H 18%"}, {"frequency_cm-1": 595, "symmetry": "Au", "relative_intensity": 17, "raman_active": false, "kinetic_energy": "H 93%", "motion": "turns H₂O groups"}, {"frequency_cm-1": 615, "symmetry": "Ag", "relative_intensity": null, "raman_active": true, "kinetic_energy": "H 81%", "motion": "turns H₂O groups"}, {"frequency_cm-1": 621, "symmetry": "Au", "relative_intensity": 16, "raman_active": false, "kinetic_energy": "H 86%", "motion": "turns H₂O groups"}, {"frequency_cm-1": 660, "symmetry": "Ag", "relative_intensity": null, "raman_active": true, "kinetic_energy": "H 94%", "motion": "turns H₂O groups"}, {"frequency_cm-1": 698, "symmetry": "Ag", "relative_intensity": null, "raman_active": true, "kinetic_energy": "H 82%", "motion": "turns H₂O groups"}, {"frequency_cm-1": 708, "symmetry": "Au", "relative_intensity": 16, "raman_active": false, "kinetic_energy": "H 83%", "motion": "turns H₂O groups"}, {"frequency_cm-1": 722, "symmetry": "Ag", "relative_intensity": null, "raman_active": true, "kinetic_energy": "O 44%, H 40%, V 16%", "motion": "stretches V–O"}, {"frequency_cm-1": 726, "symmetry": "Au", "relative_intensity": 3, "raman_active": false, "kinetic_energy": "H 65%, O 22%", "motion": "turns H₂O groups"}, {"frequency_cm-1": 741, "symmetry": "Ag", "relative_intensity": null, "raman_active": true, "kinetic_energy": "H 55%, O 31%", "motion": "turns H₂O groups"}, {"frequency_cm-1": 742, "symmetry": "Au", "relative_intensity": 100, "raman_active": false, "kinetic_energy": "O 65%, V 23%", "motion": "stretches V–O"}, {"frequency_cm-1": 751, "symmetry": "Au", "relative_intensity": 60, "raman_active": false, "kinetic_energy": "H 50%, O 34%, V 16%", "motion": "stretches V–O"}, {"frequency_cm-1": 752, "symmetry": "Ag", "relative_intensity": null, "raman_active": true, "kinetic_energy": "H 74%, O 19%", "motion": "turns H₂O groups"}, {"frequency_cm-1": 760, "symmetry": "Au", "relative_intensity": 11, "raman_active": false, "kinetic_energy": "H 52%, O 31%, V 17%"}, {"frequency_cm-1": 789, "symmetry": "Ag", "relative_intensity": null, "raman_active": true, "kinetic_energy": "O 67%, V 31%", "motion": "stretches V–O"}, {"frequency_cm-1": 830, "symmetry": "Au", "relative_intensity": 50, "raman_active": false, "kinetic_energy": "O 55%, V 25%, H 20%", "motion": "stretches V–O"}, {"frequency_cm-1": 833, "symmetry": "Ag", "relative_intensity": null, "raman_active": true, "kinetic_energy": "O 52%, V 29%, H 19%", "motion": "stretches V–O"}, {"frequency_cm-1": 848, "symmetry": "Au", "relative_intensity": 0, "raman_active": false, "kinetic_energy": "O 71%, V 21%", "motion": "stretches V–O"}, {"frequency_cm-1": 867, "symmetry": "Ag", "relative_intensity": null, "raman_active": true, "kinetic_energy": "O 57%, V 26%, H 16%", "motion": "stretches V–O"}, {"frequency_cm-1": 873, "symmetry": "Ag", "relative_intensity": null, "raman_active": true, "kinetic_energy": "O 85%", "motion": "stretches V–O"}, {"frequency_cm-1": 909, "symmetry": "Au", "relative_intensity": 23, "raman_active": false, "kinetic_energy": "O 81%, V 16%", "motion": "stretches V–O"}, {"frequency_cm-1": 942, "symmetry": "Au", "relative_intensity": 16, "raman_active": false, "kinetic_energy": "O 84%, V 16%", "motion": "stretches V–O"}, {"frequency_cm-1": 951, "symmetry": "Ag", "relative_intensity": null, "raman_active": true, "kinetic_energy": "O 90%", "motion": "stretches V–O"}, {"frequency_cm-1": 957, "symmetry": "Ag", "relative_intensity": null, "raman_active": true, "kinetic_energy": "O 77%, V 22%", "motion": "stretches V–O"}, {"frequency_cm-1": 957, "symmetry": "Au", "relative_intensity": 27, "raman_active": false, "kinetic_energy": "O 78%, V 21%", "motion": "stretches V–O"}, {"frequency_cm-1": 1615, "symmetry": "Ag", "relative_intensity": null, "raman_active": true, "kinetic_energy": "H 93%", "motion": "bends H₂O groups"}, {"frequency_cm-1": 1616, "symmetry": "Au", "relative_intensity": 5, "raman_active": false, "kinetic_energy": "H 93%", "motion": "bends H₂O groups"}, {"frequency_cm-1": 1638, "symmetry": "Ag", "relative_intensity": null, "raman_active": true, "kinetic_energy": "H 93%", "motion": "bends H₂O groups"}, {"frequency_cm-1": 1638, "symmetry": "Au", "relative_intensity": 2, "raman_active": false, "kinetic_energy": "H 93%", "motion": "bends H₂O groups"}, {"frequency_cm-1": 3254, "symmetry": "Ag", "relative_intensity": null, "raman_active": true, "kinetic_energy": "H 94%", "motion": "stretches O–H"}, {"frequency_cm-1": 3254, "symmetry": "Au", "relative_intensity": 99, "raman_active": false, "kinetic_energy": "H 94%", "motion": "stretches O–H"}, {"frequency_cm-1": 3363, "symmetry": "Ag", "relative_intensity": null, "raman_active": true, "kinetic_energy": "H 94%", "motion": "stretches O–H"}, {"frequency_cm-1": 3363, "symmetry": "Au", "relative_intensity": 40, "raman_active": false, "kinetic_energy": "H 94%", "motion": "stretches O–H"}, {"frequency_cm-1": 3416, "symmetry": "Ag", "relative_intensity": null, "raman_active": true, "kinetic_energy": "H 94%", "motion": "stretches O–H"}, {"frequency_cm-1": 3419, "symmetry": "Au", "relative_intensity": 95, "raman_active": false, "kinetic_energy": "H 94%", "motion": "stretches O–H"}, {"frequency_cm-1": 3699, "symmetry": "Ag", "relative_intensity": null, "raman_active": true, "kinetic_energy": "H 94%", "motion": "stretches O–H"}, {"frequency_cm-1": 3700, "symmetry": "Au", "relative_intensity": 19, "raman_active": false, "kinetic_energy": "H 94%", "motion": "stretches O–H"}]}, "structure": {"cell": {"a": 7.037, "b": 7.413, "c": 7.7, "alpha": 77.89, "beta": 74.78, "gamma": 85.45}, "sites": [["Th", "2i", 0.1451, 0.2551, 0.4153], ["V", "2i", 0.2277, 0.7926, 0.2071], ["V", "2i", 0.2925, 0.8371, 0.756], ["O", "2i", 0.1107, 0.5964, 0.3394], ["O", "2i", 0.1206, 0.9524, 0.3399], ["O", "2i", 0.1561, 0.702, 0.6846], ["O", "2i", 0.1681, 0.8438, 0.9912], ["O", "2i", 0.2013, 0.3169, 0.0656], ["O", "2i", 0.2936, 0.0445, 0.6225], ["O", "2i", 0.3135, 0.3964, 0.5915], ["O", "2i", 0.4664, 0.7733, 0.1785], ["O", "2i", 0.4773, 0.2515, 0.2587], ["H", "2i", 0.0972, 0.2866, 0.0164], ["H", "2i", 0.2694, 0.5141, 0.6314], ["H", "2i", 0.327, 0.284, 0.9854], ["H", "2i", 0.401, 0.3294, 0.6648]], "relaxed_in": "r²SCAN", "starting_structure": "a measured one from the Crystallography Open Database"}, "ground_state": {"method": "r²SCAN", "program": "dft", "energy_above_hull_meV_per_atom": 0, "magnetic_order": "none"}, "notes_on_the_results": {"notes": ["The second strongest line, at 3254 cm⁻¹, is 99% as strong as the strongest, so a small error could make them change places.", "The Born charges, as means over directions and each element's atoms, are 6.46 for Th, 4.02 for V, −1.90 for O and 0.65 for H. A line's dipole needn't follow from the mean Born charges, since their principal values run from 3.27 to 5.19 for V, from −5.49 to −0.48 for O and from 0.20 to 1.75 for H."]}, "run_times": {"this_property": ["r²SCAN DFPT Γ-point phonons, permittivity and Born charges with their ground state (32 atoms, 36 k-points, further k-points of its own for the field's response): 2.5 min on 16 vCPUs (Intel Xeon)."]}}